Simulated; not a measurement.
{"formula": "Sr3V2O7", "space_group": "I4/mmm", "property": "a calculation that gave no result", "of": {"calculation": "a core-hole calculation", "settings": {"element": "V", "functional": "hse06"}}, "method": {"name": "a core-hole calculation in HSE06, for the crystal as relaxed in r²SCAN+U (U = 1 eV on V)", "program": "dft"}, "notes": ["The remaining notes are on the crystal's structure and ground state.", "The measured crystal that matches it was made under high pressure, and may be only metastable at normal pressure.", "r²SCAN+U can choose the wrong magnetic order, or give one to a crystal that really has none.", "A U can give moments to a compound with one d electron that really has none, as it does the metal SrVO₃, and VO₂, whose ions really pair."], "caution": "The crystal's structure or ground state is in some doubt; see the notes after the results.", "structure": {"cell": {"a": 3.917, "c": 19.705}, "sites": [["Sr", "2a", 0, 0, 0], ["Sr", "4e", 0, 0, 0.1803], ["V", "4e", 0, 0, 0.4025], ["O", "2b", 0, 0, 0.5], ["O", "4e", 0, 0, 0.3083], ["O", "8g", 0, 0.5, 0.0953]], "relaxed_in": "r²SCAN+U (U = 1 eV on V)", "starting_structure": "a measured one from the Crystallography Open Database"}, "ground_state": {"method": "r²SCAN+U", "program": "dft", "energy_above_hull_meV_per_atom": 7, "magnetic_order": "antiferromagnetic", "kind_of_order_is_decided_in_this_method": false}, "notes_on_the_results": {"notes": ["The supercell needed more memory than a run is given here.", "The remaining notes are on the crystal's structure and ground state.", "The magnetic order is undecided, since a last start reached a state below the one that is given, and no other orders were tried there.", "Against the structure on which the magnetic orders were first compared, the lowest one's relaxation strains the crystal by up to 1.9% and shifts atoms by up to 0.07 Å.", "Relaxed from bonds that are long and short in turn from ion to ion, which the starting structure's symmetry forbids, the crystal reaches a state with parallel spins that lies 43 meV per V below the state that is given, with a gap of about 0.6 eV. That shifts atoms by up to 0.07 Å, and the gain includes any tilts or other moves that come with it. So it would distort, and the values are the undistorted crystal's."]}, "run_times": {"this_calculation": ["HSE06 single point (24 atoms, 32 k-points, spin-polarised): 17 min on 16 vCPUs (AMD EPYC).", "PBEsol+U DFPT permittivity and Born charges with their ground state (24 atoms, 160 k-points, 640-point k-mesh for the field's response in a reduced basis, spin-polarised): 7.4 min on 32 vCPUs (AMD EPYC).", "pydefect, image-charge correction: 1 s on 4 vCPUs (AMD EPYC).", "HSE06 ΔSCF core-level binding energy from a ground state and a core-hole run, out of memory (96 atoms, 8 k-points, spin-polarised): 41 s on 32 vCPUs (AMD EPYC).", "Together these used 8.8 vCPU-hours."]}}